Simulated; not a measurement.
{"formula": "LaPdIn", "space_group": "Pnma", "property": "Bader charges", "method": {"name": "r²SCAN, with Bader's analysis of the density", "program": "our DFT code", "known_error": "In our tests on over 100 crystals, our DFT code's and VASP's mean charges of an element differed by 0.01 e in the median, and by about 0.3 e at most, in perchlorates, where our DFT code's match a calculation with all the electrons."}, "notes": ["A Bader charge is not an oxidation state: in a salt it's usually smaller, and in an alloy it also counts how the atoms share the space.", "Our own script averages the atoms' charges, and gives any maximum of the density on a bond between two like atoms of a non-metal or metalloid to those atoms.", "Electrons between the atoms, as in an electride, count as an atom's unless the density has a maximum there."], "values": {"mean_charges_e": {"La": 1.41, "Pd": -1.23, "In": -0.17}, "mean_basin_volumes_Å3": {"La": 23.2, "Pd": 25.3, "In": 23.9}}, "structure": {"cell": {"a": 7.363, "b": 4.706, "c": 8.356}, "sites": [["La", "4c", 0.0451, 0.25, 0.1788], ["Pd", "4c", 0.2613, 0.25, 0.8839], ["In", "4c", 0.1421, 0.25, 0.5641]], "relaxed_in": "r²SCAN", "starting_structure": "a calculated one from the Open Quantum Materials Database"}, "ground_state": {"method": "r²SCAN", "program": "our DFT code", "energy_above_hull_meV_per_atom": 12, "magnetic_order": "none"}, "notes_on_the_results": {"notes": ["The remaining notes are on the crystal's structure and ground state.", "The crystal lies 12 meV per atom above another structure of this formula, one from OQMD in space group P-62m."]}, "run_times": {"this_property": ["Our DFT code, r²SCAN single point with Bader charges (12 atoms, 320 k-points): 15 s on 16 vCPUs (AMD EPYC)."]}}